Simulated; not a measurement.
{"material": "amorphous SiO₂/largely crystalline HfO₂ with an oxide layer of 75% Nd and 25% Sr", "family": "dipole layers between amorphous silica and largely crystalline hafnia", "design": {"dopant": "Nd", "codopant": "Sr", "share": 25}, "added_cations_1e14_per_cm2": {"Nd": 5.44, "Sr": 1.81}, "method": "Learned potentials made this structure. NEP89 quenched the two films, and PET-MAD relaxed them, and then, with every mass set to 25 u, melted the middle of the stack at 5000 K, held it at 3200 K for 4.5 ps, cooled it to 1400 K in 9 ps and then to 100 K, and relaxed it. r²SCAN in our DFT code at 500 eV (PAW, Γ point, dipole correction) then relaxed it for up to 12 steps, towards 0.12 eV/Å. Atoms tagged 0 stayed where the potentials put them, and those tagged 2 moved as one body. The undoped stacks' and crystalline oxides' values were calculated beforehand in our DFT code, with the same PAW files. A threshold shift is the vacuum step of a blank, which is the same stack with a layer of HfO₂, less this stack's. The learned potential is poor for open 4f shells, so it melted La in place of Nd, and only the DFT relaxation tells the two apart. There Nd is trivalent, with its 4f electrons held in the core, so their levels are left out of the gap.", "check_against_measurements": "This method missed its check: for six elements, differences between mean shifts were 0.32 V off, where 0.25 was allowed and predicting no change gives 0.44. That supports a large change's direction, and not its size. The other quantities are unchecked. No measured shift was compared for Nd. Measured with Sr alone, in other stacks: the most negative of five caps of unknown dose (Kirsch et al., Applied Physics Letters, 2008), whose shifts were 0.25 to 0.6 V in size (Sivasubramani et al., VLSI Symposium 2007).", "limits": "There is no silicon channel, gate metal or fixed charge, and the layer was put at the interface by hand. The potentials have no explicit long-range electrostatics. PET-MAD's energies favour large dipoles more than r²SCAN's do, so it probably exaggerates differences between layers. The slab's free faces can set its gap. The melt's height is fixed by an assumed volume for each oxide, which the added thickness mostly repeats.", "note": "This is one small glass. Its step scatters from glass to glass by 0.6 to 1.2 V, depending on the layer, so only the mean of many is a prediction. A state's shares are as our DFT code divides it among the atoms, and another division would give other shares.", "caution": "Some of these results are doubtful; see the notes after them.", "zero_of_the_shifts": "The blank only adds HfO₂ to HfO₂, which should shift nothing, yet its vacuum step lies 0.26 ± 0.05 V from that of the stack with no layer, for an unknown cause. So the zero of these shifts is unsure by about that much, and those from the blank were mostly more negative than the measured ones.", "threshold_shift_of_all_cells_V": {"mean": -0.916, "standard_error": 0.079, "cells": 127, "mean_from_the_stack_with_no_layer": -0.652}, "r2SCAN": {"vacuum_step_hafnia_less_silica_eV": 1.046, "slab_gap_eV": 4.026, "highest_filled_state_shares": {"Si": 0.0, "O": 0.95, "Hf": 0.05, "Nd": 0.0, "Sr": 0.0}, "lowest_empty_state_shares": {"Si": 0.17, "O": 0.66, "Hf": 0.05, "Nd": 0.11, "Sr": 0.02}, "threshold_shift_V": -1.442, "largest_force_left_eV_per_angstrom": 0.096, "dopants": {"Nd": {"effective_coordination_number": 5.72, "oxygen_bond_angstrom": 2.408, "share_of_its_oxygens_on_Si": 0.72, "share_of_its_oxygens_on_Hf": 0.45}, "Sr": {"effective_coordination_number": 4.69, "oxygen_bond_angstrom": 2.48, "share_of_its_oxygens_on_Si": 0.7, "share_of_its_oxygens_on_Hf": 0.3}}, "Si_O_Si_bridges": 37, "oxygens_on_one_Si": 22, "O_O_bonds": 0}, "structure_from_the_learned_potentials": {"cell_angstrom": [10.5, 10.5, 30.0], "elements": "Si O O Si Si Si Si O O Si Si O Si O O O O O O Si O O Si O O O O Si O Si O Si O O O O O O Si O O O Si O Si O Si Si O Si O Si Si O O Si O O O O O O O Si O Si O O O O O O O O O O Hf O O O O O O Hf Hf O Hf Hf Hf Hf O Hf O O Hf Hf Hf O O O O O O Hf Hf O O O O O O O Hf O O Hf O O O O O Hf O Hf O O O O O O O Hf O Hf O Hf Hf O O O Hf O Hf Hf Nd Nd Nd O O Sr Nd O O O O O Nd Sr O O O Nd O", "tags": "1110011111001010100011011001101010001010101110000111001010011011011101011112112112111111121112112111212211211121221112212111221212211211211122111111111111111111111", "positions_angstrom": [[1.768, 6.709, 16.414], [3.227, 8.642, 13.227], [8.329, 5.827, 14.506], [3.596, 3.694, 6.431], [5.059, 10.08, 8.25], [8.163, 4.462, 11.877], [7.077, 4.818, 14.421], [9.491, 10.46, 12.037], [1.398, 5.056, 16.594], [1.671, 4.175, 15.158], [6.963, 6.134, 8.018], [6.933, 4.547, 8.308], [9.83, 9.34, 10.846], [4.485, 0.013, 5.04], [5.962, 7.771, 11.755], [4.47, 0.942, 7.554], [0.648, 2.896, 15.075], [0.477, 1.61, 7.698], [4.698, 9.013, 7.103], [1.615, 8.083, 6.889], [6.93, 4.228, 12.886], [2.89, 3.081, 12.444], [4.222, 6.594, 6.383], [1.425, 4.795, 11.287], [10.286, 5.798, 9.166], [10.227, 4.294, 7.04], [6.672, 10.283, 8.417], [8.756, 10.254, 13.554], [0.556, 8.402, 11.26], [5.058, 1.201, 6.037], [8.021, 3.576, 10.531], [3.952, 9.093, 5.639], [10.01, 10.333, 9.538], [4.401, 7.62, 5.103], [2.312, 8.982, 5.68], [0.42, 6.954, 6.817], [4.484, 9.653, 9.674], [8.428, 6.353, 7.315], [4.256, 3.21, 9.471], [5.656, 6.439, 7.126], [3.11, 3.496, 15.32], [4.059, 3.789, 7.978], [3.648, 1.748, 11.711], [3.368, 2.001, 10.098], [7.198, 3.256, 9.194], [4.502, 2.638, 5.586], [7.608, 0.792, 7.518], [0.862, 3.185, 7.515], [8.03, 2.126, 8.389], [7.253, 7.318, 10.925], [2.677, 0.448, 12.049], [1.236, 5.242, 9.714], [9.959, 5.845, 7.556], [2.048, 3.235, 6.414], [0.479, 7.414, 15.746], [10.395, 0.1, 7.951], [6.84, 6.963, 9.388], [1.39, 3.783, 8.941], [3.802, 5.15, 5.782], [5.109, 1.519, 12.176], [9.322, 8.94, 14.341], [8.996, 0.065, 7.089], [3.738, 0.283, 14.645], [3.005, 4.624, 11.799], [0.916, 9.347, 7.69], [2.727, 10.186, 13.558], [5.774, 2.611, 9.566], [8.368, 8.556, 10.778], [6.688, 1.162, 6.202], [1.3, 5.147, 13.971], [2.917, 7.122, 7.298], [8.18, 6.089, 11.527], [3.898, 2.541, 20.823], [9.19, 1.192, 14.181], [10.276, 8.322, 18.242], [6.749, 0.328, 24.96], [9.533, 8.886, 16.431], [0.269, 10.376, 16.88], [8.679, 6.104, 23.32], [9.251, 7.56, 21.061], [7.184, 10.166, 13.423], [9.943, 4.064, 22.578], [4.667, 7.516, 19.156], [0.666, 10.108, 18.989], [2.462, 7.084, 19.843], [8.064, 7.499, 17.37], [7.541, 0.359, 18.763], [5.565, 5.697, 20.153], [0.103, 2.398, 21.56], [5.276, 5.904, 23.829], [1.205, 8.651, 20.333], [5.642, 2.22, 21.882], [9.004, 2.662, 20.392], [3.589, 9.496, 23.788], [6.057, 7.514, 17.428], [10.366, 6.01, 22.033], [7.615, 7.682, 22.614], [9.163, 10.275, 19.759], [4.736, 1.529, 17.209], [2.93, 3.133, 18.193], [6.661, 4.906, 24.803], [5.434, 8.105, 15.631], [0.381, 7.605, 23.084], [5.509, 9.947, 23.769], [5.125, 9.224, 20.234], [6.677, 8.501, 21.03], [7.423, 2.771, 22.87], [6.164, 3.748, 20.282], [1.314, 3.579, 20.423], [6.132, 6.184, 22.027], [2.001, 2.568, 22.704], [3.539, 5.313, 20.161], [2.753, 0.639, 22.532], [6.074, 7.975, 23.94], [0.976, 0.716, 20.716], [9.294, 6.76, 19.041], [5.792, 5.561, 17.97], [6.394, 0.36, 22.152], [4.635, 4.191, 22.806], [0.593, 6.034, 19.887], [3.522, 6.636, 24.332], [2.918, 4.074, 21.784], [9.498, 4.797, 18.269], [3.881, 1.484, 19.078], [8.557, 9.362, 23.231], [9.901, 0.896, 22.675], [2.255, 7.165, 17.862], [8.914, 2.492, 24.909], [5.812, 0.896, 19.778], [1.85, 5.73, 22.297], [4.469, 1.382, 23.356], [7.969, 3.803, 19.302], [8.106, 10.421, 16.823], [8.191, 1.02, 23.79], [3.055, 6.69, 15.431], [10.252, 9.452, 21.898], [8.315, 4.147, 24.005], [7.657, 5.842, 19.803], [3.594, 7.851, 21.421], [3.68, 10.496, 20.864], [2.472, 7.763, 23.087], [1.468, 9.694, 22.836], [4.422, 7.06, 14.132], [1.069, 3.966, 18.526], [10.147, 6.596, 13.419], [4.972, 3.78, 16.652], [0.367, 2.132, 12.803], [2.283, 6.439, 9.623], [7.548, 2.299, 18.048], [6.432, 10.413, 11.192], [2.21, 1.204, 16.22], [7.142, 3.58, 15.481], [5.618, 5.526, 14.718], [6.149, 9.358, 18.351], [9.564, 4.1, 12.547], [2.548, 0.164, 18.366], [9.086, 2.263, 16.229], [5.912, 0.057, 15.442], [1.284, 0.137, 14.103], [4.038, 4.434, 10.528], [3.547, 5.954, 12.546], [3.063, 8.104, 10.828], [0.304, 2.345, 17.864]]}, "structure_after_r2SCAN": {"cell_angstrom": [10.5, 10.5, 30.0], "elements": "Si O O Si Si Si Si O O Si Si O Si O O O O O O Si O O Si O O O O Si O Si O Si O O O O O O Si O O O Si O Si O Si Si O Si O Si Si O O Si O O O O O O O Si O Si O O O O O O O O O O Hf O O O O O O Hf Hf O Hf Hf Hf Hf O Hf O O Hf Hf Hf O O O O O O Hf Hf O O O O O O O Hf O O Hf O O O O O Hf O Hf O O O O O O O Hf O Hf O Hf Hf O O O Hf O Hf Hf Nd Nd Nd O O Sr Nd O O O O O Nd Sr O O O Nd O", "tags": "1110011111001010100011011001101010001010101110000111001010011011011101011112112112111111121112112111212211211121221112212111221212211211211122111111111111111111111", "positions_angstrom": [[1.852, 6.993, 16.297], [3.314, 8.893, 13.124], [8.324, 5.802, 14.536], [3.596, 3.694, 6.431], [5.059, 10.08, 8.25], [8.273, 4.495, 11.864], [7.042, 4.842, 14.356], [9.553, 10.582, 12.008], [1.446, 5.35, 16.482], [1.682, 4.433, 15.068], [6.963, 6.134, 8.018], [6.933, 4.547, 8.308], [9.848, 9.423, 10.857], [4.485, 0.013, 5.04], [6.096, 7.776, 11.858], [4.47, 0.942, 7.554], [0.687, 3.12, 15.007], [0.477, 1.61, 7.698], [4.698, 9.013, 7.103], [1.615, 8.083, 6.889], [6.981, 4.281, 12.807], [3.017, 3.307, 12.488], [4.222, 6.594, 6.383], [1.475, 4.826, 11.252], [10.274, 5.793, 9.16], [10.227, 4.294, 7.04], [6.672, 10.283, 8.417], [8.774, 10.406, 13.5], [0.592, 8.504, 11.269], [5.058, 1.201, 6.037], [8.102, 3.646, 10.491], [3.952, 9.093, 5.639], [10.017, 10.365, 9.525], [4.401, 7.62, 5.103], [2.312, 8.982, 5.68], [0.42, 6.954, 6.817], [4.446, 9.633, 9.658], [8.428, 6.353, 7.315], [4.298, 3.289, 9.491], [5.656, 6.439, 7.126], [3.117, 3.746, 15.245], [4.059, 3.789, 7.978], [3.662, 1.925, 11.784], [3.402, 2.114, 10.159], [7.232, 3.274, 9.207], [4.502, 2.638, 5.586], [7.608, 0.792, 7.518], [0.862, 3.185, 7.515], [8.03, 2.126, 8.389], [7.341, 7.333, 10.95], [2.562, 0.749, 12.151], [1.237, 5.263, 9.698], [9.959, 5.845, 7.556], [2.048, 3.235, 6.414], [0.546, 7.709, 15.658], [10.395, 0.1, 7.951], [6.889, 6.948, 9.42], [1.39, 3.783, 8.941], [3.802, 5.15, 5.782], [5.092, 1.533, 12.251], [9.315, 9.07, 14.266], [8.996, 0.065, 7.089], [3.72, 0.478, 14.685], [3.061, 4.803, 11.753], [0.916, 9.347, 7.69], [2.722, 10.363, 13.597], [5.802, 2.651, 9.602], [8.406, 8.616, 10.785], [6.688, 1.162, 6.202], [1.318, 5.426, 13.896], [2.917, 7.122, 7.298], [8.323, 6.142, 11.55], [3.969, 2.964, 20.749], [9.22, 1.326, 14.149], [10.378, 8.718, 18.134], [6.814, 0.769, 24.881], [9.62, 9.257, 16.357], [0.264, 10.833, 16.799], [8.744, 6.545, 23.24], [9.287, 7.974, 20.981], [7.208, 10.325, 13.348], [10.008, 4.505, 22.499], [4.744, 7.866, 19.062], [0.687, 10.546, 18.913], [2.494, 7.466, 19.758], [8.145, 7.905, 17.278], [7.536, 0.713, 18.648], [5.624, 6.09, 20.079], [0.171, 2.848, 21.499], [5.342, 6.345, 23.75], [1.249, 9.071, 20.238], [5.714, 2.659, 21.811], [9.103, 3.219, 20.314], [3.655, 9.936, 23.708], [6.132, 7.853, 17.328], [10.424, 6.445, 21.97], [7.681, 8.123, 22.534], [9.176, 10.696, 19.626], [4.765, 1.899, 17.134], [2.982, 3.519, 18.098], [6.726, 5.346, 24.724], [5.552, 8.353, 15.486], [0.446, 8.046, 23.004], [5.574, 10.388, 23.69], [5.14, 9.602, 20.129], [6.696, 8.956, 20.962], [7.488, 3.212, 22.791], [6.245, 4.151, 20.181], [1.403, 3.981, 20.336], [6.205, 6.613, 21.938], [2.066, 3.008, 22.625], [3.591, 5.721, 20.086], [2.818, 1.08, 22.453], [6.14, 8.416, 23.86], [0.995, 1.14, 20.624], [9.356, 7.18, 18.963], [5.828, 5.897, 17.824], [6.46, 0.801, 22.073], [4.7, 4.632, 22.727], [0.645, 6.445, 19.834], [3.588, 7.077, 24.252], [2.985, 4.512, 21.711], [9.577, 5.242, 18.184], [3.918, 1.88, 19.018], [8.623, 9.802, 23.152], [9.967, 1.337, 22.596], [2.315, 7.445, 17.759], [8.979, 2.932, 24.83], [5.841, 1.269, 19.673], [1.915, 6.171, 22.218], [4.535, 1.823, 23.277], [8.027, 4.226, 19.155], [8.143, 10.771, 16.702], [8.256, 1.461, 23.711], [3.148, 6.974, 15.318], [10.327, 9.882, 21.838], [8.38, 4.588, 23.925], [7.674, 6.29, 19.644], [3.639, 8.276, 21.314], [3.709, 10.915, 20.77], [2.538, 8.204, 23.008], [1.533, 10.135, 22.756], [4.564, 7.299, 14.031], [1.106, 4.349, 18.449], [10.053, 6.757, 13.546], [4.925, 4.131, 16.587], [0.442, 2.177, 12.851], [2.237, 6.498, 9.58], [7.677, 2.638, 17.982], [6.349, 10.405, 11.196], [2.285, 1.543, 16.188], [7.018, 3.594, 15.404], [5.615, 5.65, 14.583], [6.163, 9.709, 18.23], [9.644, 4.08, 12.537], [2.574, 0.57, 18.285], [9.167, 2.437, 16.186], [5.958, 0.53, 15.298], [1.274, 0.238, 14.187], [4.104, 4.56, 10.487], [3.547, 6.215, 12.392], [2.944, 8.166, 10.838], [0.34, 2.732, 17.808]]}, "notes_on_the_results": {"known_limit": "Where our DFT code holds a lanthanide's 4f shell in the core, it uses pslibrary's PAW files with an added f projector. That projector was set by agreement with VASP, so a repeat in VASP isn't wholly independent. "}, "run_times": ["melt and quench of 2 cells with the learned potential PET-MAD, 64 runs (163 atoms): 2,033 to 6,012 s each on 4 vCPUs (AMD EPYC, Intel Xeon).", "r²SCAN relaxation in our DFT code, 127 runs (163 atoms): 137 to 803 s each on 16 vCPUs (AMD EPYC, Intel Xeon).", "HSE06 single point in our DFT code, 4 runs (163 atoms): 498 to 912 s each on 16 vCPUs (AMD EPYC, Intel Xeon)."]}